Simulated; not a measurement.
{"formula": "ZrTi4Ru", "space_group": "C2/m", "property": "Mössbauer parameters", "of": {"nucleus": "99Ru"}, "method": {"name": "r²SCAN", "program": "dft", "known_error": "In our tests its isomer shifts missed 11 measured ones by 0.06 mm/s on average, of a range of 1.9."}, "notes": ["The parameters are for atoms at rest. Velocities are for the γ ray of 89.4 keV. The coupling is eQVzz, for the excited level's tabulated quadrupole moment Q of +231 mb (Stone, IAEA, INDC(NDS)-0833, 2021).", "The isomer shift is against Ru metal, from the density at the nucleus by a straight line that is fitted to the measured shifts of 11 sites. Four of those are complex ions, which we calculated in salts of our own choice. We haven't compared this nucleus's calculated couplings with measured ones.", "Where the asymmetry is near 1, the signs and Vzz's axis say little."], "structure": {"cell": {"a": 9.777, "b": 4.525, "c": 5.578, "beta": 123.09}, "sites": [["Zr", "2a", 0, 0, 0], ["Ti", "4i", 0.294, 0, 0.6499], ["Ti", "4i", 0.3473, 0, 0.1919], ["Ru", "2c", 0, 0, 0.5]], "relaxed_in": "r²SCAN", "starting_structure": "a calculated one from the Alexandria database"}, "values": {"sites": {"Ru": {"isomer_shift_mm_per_s": 0.18, "quadrupole_coupling_mm_per_s": 0.38, "Vzz_1e21_V_per_m2": 4.89, "asymmetry": 0.89, "Vzz_axis": "towards a neighbouring Ti"}}}, "ground_state": {"method": "r²SCAN", "program": "dft", "energy_above_hull_meV_per_atom": 38, "magnetic_order": "none"}, "notes_on_the_results": {"notes": ["By Löwdin's projections, Ru's d orbitals hold 7.47 electrons, and dxy + dx²−y² − (dxz + dyz)/2 − dz² is +0.02, with z along the axis of Vzz. These counts move charge from anions to cations, so they compare only between sites with like neighbours, and to about 0.03 electron. A positive imbalance makes Vzz more positive, but uneven p orbitals, which aren't counted, often outweigh it."]}, "run_times": {"this_property": ["r²SCAN single point with electric field gradients, 2 runs (6 atoms): 13 s (1,944 k-points) and 25 s (3,888 k-points) on 16 vCPUs (AMD EPYC).", "r²SCAN single point (6 atoms, 864 k-points): 38 s on 4 vCPUs (AMD EPYC).", "Together these used 13 vCPU-minutes."]}}